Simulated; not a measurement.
{"formula": "BaSrTe4", "space_group": "P4/nbm", "property": "Seebeck coefficient against doping and temperature", "of": {"carriers": "electrons"}, "method": {"name": "Boltzmann equation at a constant relaxation time, on HSE06's bands with spin–orbit coupling, as our own script fitted them to its levels and r²SCAN's", "program": "The DFT code and BoltzTraP2 26.3.1", "known_error": "In our tests on 16 doped crystals with gaps under 1 eV in r²SCAN, it missed 66 measured coefficients by 20 μV/K in the median, and nine in ten by under 70. Our checks add no k-points between the lines that a note describes, so a value can occasionally be off by several times what they show, above all where many bands cross near an edge, as in a supercell."}, "notes": ["Each mass is that of one parabolic band with as many electrons and the same conductivity or Seebeck coefficient. Those are of the electrons alone, and count the undoped crystal's own among them.", "The values without an axis are for grains of all orientations side by side.", "While one sign of carrier conducts, the coefficient depends on how the relaxation time changes with energy, and not on its length. The second set of values has scattering in proportion to the density of states, which in doped crystals missed measurements by more, nearly always falling short, and sometimes had the wrong sign.", "Doping only moves the Fermi level in the static crystal's bands, which is crude at 10²¹ per cm³. Phonon drag and polarons are left out, and whether the crystal can be so doped or so heated isn't calculated.", "The remaining notes are on the crystal's structure and ground state.", "Without spin–orbit coupling, a narrow gap in r²SCAN+rVV10 of a compound of Sb, Te, Hg or Tl can be too wide as well as too narrow."], "caution": "Some of these results are doubtful; see the notes after them.", "values": {"net_doping_per_cm3": [1e+18, 1e+19, 1e+20, 1e+21], "seebeck_coefficient_microvolt_per_K": {"300 K": [-574, -377, -195, -79], "600 K": [-692, -495, -302, -139], "900 K": [-568, -553, -359, -176]}, "seebeck_coefficient_with_scattering_by_density_of_states_microvolt_per_K": {"300 K": [-507, -310, -128, -20], "600 K": [-607, -410, -219, -80], "900 K": [91, -463, -291, -134]}, "seebeck_coefficient_by_axis_microvolt_per_K": {"a": {"300 K": [-575, -378, -196, -80], "600 K": [-694, -497, -304, -141], "900 K": [-571, -554, -361, -178]}, "c": {"300 K": [-561, -364, -178, -52], "600 K": [-662, -464, -271, -111], "900 K": [-526, -522, -329, -151]}}, "conductivity_over_relaxation_time_1e18_per_ohm_m_s": {"300 K": [0.065, 0.65, 6.3, 51], "600 K": [0.055, 0.55, 5.4, 46], "900 K": [0.06, 0.48, 4.7, 43]}, "conductivity_over_relaxation_time_by_axis_1e18_per_ohm_m_s": {"a": {"300 K": [0.091, 0.91, 8.8, 72], "600 K": [0.077, 0.77, 7.6, 66], "900 K": [0.086, 0.68, 6.7, 61]}, "c": {"300 K": [0.014, 0.14, 1.3, 7.8], "600 K": [0.01, 0.1, 0.96, 6.8], "900 K": [0.0097, 0.076, 0.73, 5.9]}}, "undoped_seebeck_coefficient_microvolt_per_K": {"600 K": 7, "900 K": 2}, "undoped_seebeck_coefficient_with_scattering_by_density_of_states_microvolt_per_K": {"600 K": 694, "900 K": 483}, "undoped_seebeck_coefficient_by_axis_microvolt_per_K": {"a": {"600 K": 2, "900 K": 0}, "c": {"600 K": null, "900 K": null}}, "undoped_conductivity_over_relaxation_time_1e18_per_ohm_m_s": {"600 K": 0.001, "900 K": 0.039}, "undoped_conductivity_over_relaxation_time_by_axis_1e18_per_ohm_m_s": {"a": {"600 K": 0.0014, "900 K": 0.056}, "c": {"600 K": 0.0002, "900 K": 0.0067}}, "undoped_carriers_of_each_sign_per_cm3": {"600 K": 8100000000000000.0, "900 K": 3.6e+17}, "fermi_level_above_the_conduction_band_bottom_eV": {"300 K": [-0.11, -0.04, 0.03, 0.15], "600 K": [-0.28, -0.16, -0.03, 0.13], "900 K": [-0.47, -0.3, -0.12, 0.09]}, "conductivity_mass_in_electron_masses": {"300 K": [0.43, 0.43, 0.45, 0.56], "600 K": [0.51, 0.51, 0.53, 0.61], "900 K": [0.59, 0.59, 0.6, 0.66]}, "seebeck_mass_in_electron_masses": {"300 K": [1.9, 1.9, 2.0, 2.7], "600 K": [2.3, 2.3, 2.4, 2.7], "900 K": [2.5, 2.5, 2.5, 2.6]}, "highest_power_factor_over_relaxation_time_1e10_W_per_m_K2_s": {"300 K": 32, "600 K": 90, "900 K": 130}, "doping_at_that_power_factor_per_cm3": {"300 K": 7e+20, "600 K": 1e+21, "900 K": 1e+21}, "seebeck_coefficient_at_that_power_factor_microvolt_per_K": {"300 K": -90, "600 K": -139, "900 K": -176}, "with_a_coefficient_of_at_least_100_microvolt_per_K": {"highest_power_factor_over_relaxation_time_1e10_W_per_m_K2_s": {"300 K": 32}, "doping_at_that_power_factor_per_cm3": {"300 K": 6e+20}, "seebeck_coefficient_at_that_power_factor_microvolt_per_K": {"300 K": -101}}, "gap_of_these_bands_eV": 0.94}, "structure": {"origin_choice": 2, "cell": {"a": 7.109, "c": 8.662}, "sites": [["Ba", "2a", 0.25, 0.25, 0], ["Sr", "2b", 0.25, 0.25, 0.5], ["Te", "8m", 0.1113, 0.8887, 0.2623]], "relaxed_in": "r²SCAN+rVV10", "starting_structure": "a calculated one from the Alexandria database"}, "ground_state": {"method": "r²SCAN+rVV10", "program": "dft", "energy_above_hull_meV_per_atom": 14, "magnetic_order": "none"}, "notes_on_the_results": {"notes": ["The bands are r²SCAN's, corrected by a fit to HSE06's own levels at 34 k-points. Near the edges the fit misses a point that is left out of it by about 2 meV, on average.", "The bands have a gap of 0.94 eV, against a gap of 0.60 eV in r²SCAN with spin–orbit coupling. HSE06 was made self-consistent on a thin k-mesh, which can widen a narrow gap by about 0.05 eV.", "Within 0.3 eV of their bottom, the conduction bands have minima at a point near k = (0.27, 0.27, 0) (4 valleys), at R (2 valleys, shared by 2 bands, 0.19 eV higher) and at M (one valley, 0.22 eV higher). Here k is in the reciprocal axes of the conventional cell. Valleys with a barrier of under 15 meV between them count as one. Where two bands cross, the interpolation can make the crossing look like a valley.", "The sums count the calculated bands' states within 1.2 eV of the band edges, with BoltzTraP2's limit on the Fermi function's argument (fd._FD_XMAX) set to 60. For the second set, our script finds the mean squared velocity at each energy in bins of 0.005 meV, on up to eight randomly shifted k-meshes.", "BoltzTraP2 interpolated the bands from 451 k-points that symmetry leaves distinct, and misses further points near the edges by about 2 meV. The crystal's lattice planes lie up to 8.7 Å apart, so each k-point near a band edge was put on a line of 12 across the zone, at right angles to those planes. As a check, the sums were repeated with lines of half as many, and with a Fourier series that is smoother from one line to the next, each time with other random shifts. That changes the given tables of Seebeck coefficients and conductivities by 5% or less, with a coefficient's size taken as at least 86 μV/K and at most 500. Any that it changes by over 5%, or doesn't give, is null, as is an axis's coefficient wherever its conductivity is. So is any mass or power factor that rests on one, or itself changes by over 10%, or whose best doping isn't settled.", "The undoped crystal's own electrons and holes change the coefficient by 10 μV/K or more up to 10¹⁸ per cm³ at 900 K, and the second set's often at heavier doping and lower temperature too. Those values hang on the gap, and on giving electrons and holes the same relaxation time.", "The undoped values hang on the gap, and the coefficient above all on the assumption that electrons and holes have the same relaxation time. At 600 K they hold only for a perfect crystal, since a real one's defects can outnumber so few carriers. At 300 K so few carriers cross the gap that they aren't given.", "The highest power factor is sought among the dopings of 10¹⁷ to 10²¹ per cm³ that give the coefficient the carriers' own sign, and leave the Fermi level within 0.5 eV of the gap. At 600 and 900 K it is still rising at one of those limits. At 300 K its coefficient is under 100 μV/K in size, so the carriers' own conduction of heat would leave a poor thermoelectric."]}, "run_times": {"this_property": ["r²SCAN single point, 2 runs (12 atoms): 10 s (36 k-points) and 16 s (96 k-points) on 4 vCPUs (AMD EPYC).", "r²SCAN single point with band energies (12 atoms, 54 k-points, bands at 39 k-points): 12 s on 16 vCPUs (AMD EPYC).", "r²SCAN single point with band energies (12 atoms, 54 k-points, bands at 10 k-points): 14 s on 4 vCPUs (AMD EPYC).", "r²SCAN+SOC single point with band energies, 9 runs (12 atoms, 48 k-points): from 10 s (bands at 4 k-points) to 75 s (bands at 78 k-points) on 16 vCPUs, summing to 5.5 min.", "Gaussian-process model of a hybrid's correction to the bands, 3 runs: 1 to 2 s each on 4 vCPUs (AMD EPYC), summing to 4 s.", "HSE06+SOC single point with band energies, 2 runs (12 atoms, 8 k-points, light settings): 2.4 min (bands at 12 k-points) and 3.1 min (bands at 18 k-points) on 32 vCPUs (Intel Xeon).", "r²SCAN+SOC single point with band energies, 2 runs (12 atoms, 48 k-points): 84 s (bands at 71 k-points) and 1.8 min (bands at 72 k-points) on 16 vCPUs (Intel Xeon).", "BoltzTraP2, band interpolation and Boltzmann transport, 3 runs (12 atoms, 7 bands): from 7 s (451 irreducible k-points) to 9 s (394 irreducible k-points) on 4 vCPUs (AMD EPYC), summing to 24 s.", "BoltzTraP2, band interpolation and search for valleys (12 atoms, 7 bands, 314 irreducible k-points): 4 s on 4 vCPUs (AMD EPYC).", "Together these used 5.4 vCPU-hours."]}}